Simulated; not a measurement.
{"formula": "Y2Be2FeSi2O10", "space_group": "P2_1/c", "property": "relaxed structure and formation energy", "method": {"name": "r²SCAN+U (U = 2.5 eV on Fe)", "program": "dft", "known_error": "On oxides and halides with a U in our tests, it missed measured formation enthalpies by 0.03 eV per atom and volumes by 1% on average. Its competing phases and elements may have used any of our builds. Put on one zero, their energies agreed within 0.13 meV per atom in nine of ten, but about one magnetic run in fifty ended in another state."}, "notes": ["A learned potential took the relaxation's first steps, and DFT finished it. No distortion of lower symmetry was looked for, except any that an order of spins or orbitals brings, so the crystal may be unstable against one.", "The hull is built from a list of measured and predicted phases of these elements, in the same method. Most of those were relaxed by a learned potential and then loosely by DFT, which in a few left the potential's cell as it was.", "The energies of the metals with a U, and of O₂, F₂ and Cl₂, each have a shift that is fitted to measured formation enthalpies.", "A label such as O1 counts that element's sites, in the structure's order.", "Our list of phases has no other structure of this formula, so none was compared.", "In our tests on oxides, the gap in r²SCAN with a U missed measured ones by 0.5 eV on average, and was about as often too wide as too narrow.", "r²SCAN+U can choose the wrong magnetic order, or give one to a crystal that really has none."], "caution": "Some of these results are doubtful; see the notes after them.", "values": {"formation_energy_eV_per_atom": -3.255, "energy_above_hull_meV_per_atom": 0, "band_gap_eV": 3.63, "gap_is_direct": false, "least_direct_gap_eV": 3.64, "density_g_per_cm3": 4.39, "volume_Å3_per_atom": 10.41, "magnetic_order": "antiferromagnetic", "kind_of_order_is_decided_in_this_method": false, "net_moment_μB_per_formula_unit": 0.0, "dimensions_of_bonding": 3, "is_polar": false, "nearest_neighbours_Å": {"Be–O": 1.59, "Si–O": 1.61, "Fe–O": 2.02, "Y–O": 2.31}, "neighbours": {"Y": "8 O at 2.31 to 2.69 Å [distorted YO₈ square antiprism]", "Be": "4 O (1 at 1.59 and 3 at 1.64 Å) [BeO₄ tetrahedron, angles 101 to 116°]", "Fe": "6 O (2 at 2.02, 2 at 2.22 and 2 at 2.28 Å) [FeO₆ octahedron, uneven bonds, angles 70 to 110°]", "Si": "4 O (1 at 1.61, 1 at 1.63 and 2 at 1.64 Å) [SiO₄ tetrahedron, angles 105 to 118°]", "O1": "1 Be at 1.59 Å, 1 Fe at 2.02 Å and 2 Y at 2.38 and 2.48 Å", "O2": "1 Si at 1.61 Å and 2 Y at 2.31 Å", "O3": "1 Si at 1.63 Å, 1 Be at 1.64 Å and 2 Y at 2.44 and 2.69 Å", "O4 and O5": "1 Be at 1.64 Å, 1 Si at 1.64 Å, 1 Fe at 2.22 to 2.28 Å and 1 Y at 2.37 Å"}, "shortest_distances_of_other_pairs_Å": {"Be–Si": 2.76, "Be–Fe": 2.84, "Y–Be": 3.09, "Fe–Si": 3.2, "Y–Fe": 3.37, "Y–Si": 3.48, "Be–Be": 3.55, "Si–Si": 3.65, "Y–Y": 3.77}, "lowest_mixture_of_other_formulas": [{"formula": "Y2Be2SiO7", "space_group": "P-42_1m", "share_of_atoms": 0.529, "formation_energy_eV_per_atom": -3.534, "structure_is_from": "the Materials Project"}, {"formula": "Fe2SiO4", "space_group": "Pnma", "share_of_atoms": 0.206, "formation_energy_eV_per_atom": -2.203, "structure_is_from": "the Materials Project"}, {"formula": "Y2Si2O7", "space_group": "C2/m", "share_of_atoms": 0.162, "formation_energy_eV_per_atom": -3.6, "structure_is_from": "the Materials Project"}, {"formula": "Be2SiO4", "space_group": "R-3", "share_of_atoms": 0.103, "formation_energy_eV_per_atom": -3.096, "structure_is_from": "the Materials Project"}], "energy_above_that_mixture_meV_per_atom": -29}, "measured": ["Measured: density 4.4 g/cm³ (gadolinite, monoclinic, natural mineral)."], "structure": {"cell": {"a": 4.747, "b": 7.499, "c": 9.944, "beta": 90.61}, "sites": [["Y", "4e", 0.0011, 0.1071, 0.6714], ["Be", "4e", 0.4648, 0.5867, 0.3346], ["Fe", "2a", 0, 0, 0], ["Si", "4e", 0.4814, 0.2201, 0.4222], ["O", "4e", 0.2013, 0.0874, 0.1674], ["O", "4e", 0.2389, 0.0851, 0.4706], ["O", "4e", 0.3079, 0.6521, 0.1954], ["O", "4e", 0.3143, 0.1073, 0.8579], ["O", "4e", 0.324, 0.7133, 0.4506]], "relaxed_in": "r²SCAN+U (U = 2.5 eV on Fe)", "before_relaxation": {"source": "a calculated one from the Materials Project", "space_group": "P2_1/c", "cell": {"a": 4.793, "b": 7.571, "c": 10.041, "beta": 90.55}, "sites": [["Y", "4e", 0.0014, 0.1063, 0.6712], ["Be", "4e", 0.4658, 0.587, 0.3345], ["Fe", "2a", 0, 0, 0], ["Si", "4e", 0.4806, 0.2205, 0.4223], ["O", "4e", 0.2017, 0.0875, 0.1685], ["O", "4e", 0.2379, 0.0856, 0.471], ["O", "4e", 0.3094, 0.6518, 0.1955], ["O", "4e", 0.3136, 0.1065, 0.8583], ["O", "4e", 0.3241, 0.7133, 0.4505]]}}, "notes_on_the_results": {"notes": ["The lowest orders that were compared lie within 1 meV per magnetic atom of each other, so in this method the crystal would order only below about 10 K, if at all, unless other pairs of spins couple more strongly.", "Through its 8 O, Y shares edges with 3 Y, 2 Be and 2 Fe, and corners with 2 Be and 6 Si. Through its 4 O, Be shares edges with 2 Y and 1 Fe, and corners with 2 Y, 1 Fe and 3 Si. Through its 6 O, Fe shares edges with 4 Y and 2 Be, and corners with 2 Be and 4 Si. Through its 4 O, Si shares corners with 6 Y, 3 Be and 2 Fe.", "The formation energy is relative to hcp Y (ferromagnetic in r²SCAN, unlike the real metal; the moments lower that metal by about 40 meV per Y atom), hcp Be, Fe's fitted energy, diamond Si and O₂'s fitted energy.", "The relaxed crystal is itself among the listed phases, one from the Materials Project, and the Materials Project or the COD lists a sample in its space group.", "The magnetic order is undecided, since the lowest states are too close to rank with confidence.", "The gap depends on the order: in r²SCAN+U and on the same k-points, another state, with a net moment of 4.0 μB per formula unit, has a gap that is 0.09 eV narrower.", "Occupations of the d shells' natural orbitals, out of 1 for each spin, with U = 2.5 eV on Fe: Fe, majority 1.00 × 4, 0.99 and minority 0.98, 0.15, 0.06, 0.04 × 2.", "The electrons with a U may settle in several states, and this is the lowest that a search found in this cell.", "The band gap is indirect, from the zone-boundary point k = (0.5, 0, 0) to Γ. The least direct gap lies at Γ. Here k is in the reciprocal axes of the conventional cell."]}, "run_times": {"relaxation_and_ground_state": ["The learned potential PET-OMat, first guess at the structure, which DFT may not use (34 atoms): 10 s on 4 vCPUs (AMD EPYC).", "r²SCAN+U single point, 19 runs (spin-polarised): from 9 s (34 atoms, 16 k-points, light settings) to 42 s (34 atoms, 108 k-points) on 16 vCPUs (AMD EPYC), summing to 6.6 min.", "r²SCAN+U single point (34 atoms, 30 k-points, light settings): 14 s on 4 vCPUs (AMD EPYC).", "r²SCAN+U search for the lowest filling of the orbitals (34 atoms, 12 k-points, spin-polarised, light settings): 2.4 min on 4 vCPUs (AMD EPYC).", "r²SCAN+U search for the lowest filling of the orbitals (34 atoms, 12 k-points, spin-polarised, light settings): 11 s on 16 vCPUs (AMD EPYC).", "r²SCAN+U relaxation (34 atoms, 30 k-points, spin-polarised, 6 steps): 22 s on 16 vCPUs (AMD EPYC).", "r²SCAN+U single point with band energies, 2 runs (34 atoms, 108 k-points, spin-polarised): 31 s (bands at 15 k-points) and 71 s (bands at 104 k-points) on 16 vCPUs (AMD EPYC).", "Together these used 2.5 vCPU-hours."]}}